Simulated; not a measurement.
{"reaction": "Zr(NMe2)3(OSiH3) → Zr(NMe2)3 + OSiH3", "what": "Loss of OSiH3 from tris(dimethylamido)(siloxo)zirconium as a radical, in the gas", "ligands": {"NMe2": "dimethylamido", "OSiH3": "siloxo"}, "about": "Each species is calculated as one uncharged molecule in vacuum, in its lowest form found, whatever its form in a real solid, liquid or vapour. Molecules are chosen to fill series, and some have never been made.", "series": ["Loss of OSiH3 from M(NMe2)3(OSiH3) as a radical, in the gas", "Loss of X from Zr(NMe2)3X as a radical, in the gas"], "method": {"program": "The DFT code, in Gaussian basis sets, with all electrons and scalar relativity (X2C).", "structures": "Shapes, conformers and spins were searched with the learned potential OrbMol-v2. The lowest few of each spin were then relaxed in PBE0-D3(BJ), which also gave the harmonic vibrations. That used x2c-TZVPPall on C and H, and the energies' basis on other atoms.", "energies": "Single points on those structures, each with a search for lower electronic states, in x2c-TZVPPall (quadruple zeta from K on) with added diffuse functions, and with no counterpoise correction. Open shells are unrestricted, and so is a singlet where that lowers it. Each species has the spin that is lowest in ωB97M-V, which is the main method. ωB97M(2) is a double hybrid. Its second-order term can fail badly for a partly filled d shell, above all in the first row.", "CCSD(T)": "On restricted Hartree–Fock orbitals, in x2c-TZVPPall, plus MP2's change on going to x2c-QZVPPall with added diffuse functions. Hf to Hg instead have cc-pwCVTZ-PP and cc-pwCVQZ-PP, with core potentials. The valence is correlated, with any shells just under it, and the rest is frozen. It isn't extrapolated to a complete basis.", "thermal_terms": "An ideal gas at 1 bar, of rigid rotors with PBE0-D3(BJ)'s unscaled harmonic vibrations. The entropy of modes under about 100 cm⁻¹ is damped by Grimme's formula. Only one conformer counts, so entropies and free energies of floppy molecules are rough. All the methods share these terms, and the spin–orbit shift.", "charges_and_bond_orders": "Intrinsic charges and spin populations come from the DFT code's own form of intrinsic atomic orbitals, and bond orders are Wiberg–Mayer indices in similar orbitals.", "spin_orbit_coupling": "Its shift is that of self-consistent two-component PBE0, in a triple-zeta basis with spin–orbit core potentials on heavy atoms. A light degenerate radical has its first-order lowering instead, and a free F, Cl or Br atom has its hydride's shift plus that lowering (an atom's from the DFT code's built-in PBE atom)."}, "check_against_measurements": "This reaction counts as unchecked, as the check had too few cases like it. On 30 measured transition metals' bond enthalpies (nearly all to F, Cl or methyl, and none of them to Zr or Hf), ωB97M-V is off by a mean of 18 kJ/mol (4.8%), and passes the marks that were set beforehand.", "check_of_the_search": "Of 139 random reactions that were searched again, with 2.5 times the effort and other random starts, 0 of 263 species and 2 of 32 saddles came out over 4 kJ/mol lower. The largest fall in a barrier was 41 kJ/mol (13%). The reaction enthalpies moved by a mean of 0.1 kJ/mol (0.04%). That leaves out 1 whose repeat hadn't ended.", "products_less_reactants": {"enthalpy_at_298_K_kJ_per_mol": {"ωB97M-V": 566.7, "PBE0-D3(BJ)": 545.0, "r²SCAN-D4": 541.7, "ωB97M(2)": 570.3, "CCSD(T)": 571.3}, "agreement": "The 5 values agree on its sign. They span 30 kJ/mol, or 5% of ωB97M-V's.", "its_parts_kJ_per_mol": {"ωB97M-V electronic energy": 576.2, "spin–orbit shift": -0.7, "PBE0-D3(BJ) zero-point energy": -8.4, "heating to 298 K": -0.3}, "PBE0-D3(BJ)_entropy_at_298_K_J_per_mol_K": 161, "ωB97M-V_Gibbs_energy_at_1_bar_kJ_per_mol": {"298 K": 519, "500 K": 483, "700 K": 447}, "D3(BJ)_dispersion's_part_of_PBE0's_value_kJ_per_mol": 13.4}, "the_broken_bond_in_PBE0-D3(BJ)": {"ligand": "OSiH3", "distances_Å": {"Zr–O": 1.986}, "bond_order": 0.8, "relaxed_force_constant_N_per_m": 295, "ligand's_intrinsic_charge_e": -0.5, "ligand's_Bader_charge_e": -0.73, "electronic_energy_to_part_the_unrelaxed_fragments_kJ_per_mol": 583, "their_relaxation_afterwards_kJ_per_mol": {"the rest": -22, "the ligand": -7}}, "ceilings_on_the_rate": {"method": "A rough ceiling, as no path was searched: the equilibrium constant, times the rate at which the two products would rejoin if every collision of hard spheres 5 Å across did so, and at most kT/h. A barrier to rejoining, a change of spin or the need to line up makes the real rate lower, perhaps by powers of ten. It's the forward rate alone, in the high-pressure limit, so a small molecule at a reactor's pressure can be far slower, and a surface far faster. The rates aren't checked against measurements, and an error of 10 kJ/mol changes one 8-fold at 300 °C. The methods share their entropies, whose error can be tenfold too, and isn't in the spread.", "200 °C": {"log10_of_the_rate_per_s": {"ωB97M-V": -44.1, "PBE0-D3(BJ)": -41.7, "r²SCAN-D4": -41.3, "ωB97M(2)": -44.4, "CCSD(T)": -44.6}, "spread_across_methods_in_powers_of_ten": 3.3, "in_ωB97M-V": {"set_by": "the products' parting", "ΔH_kJ_per_mol": 565, "log10_of_the_prefactor_of_exp(−ΔH/RT)_per_s": 18.3}}, "300 °C": {"log10_of_the_rate_per_s": {"ωB97M-V": -33.1, "PBE0-D3(BJ)": -31.1, "r²SCAN-D4": -30.8, "ωB97M(2)": -33.4, "CCSD(T)": -33.5}, "spread_across_methods_in_powers_of_ten": 2.7, "in_ωB97M-V": {"set_by": "the products' parting", "ΔH_kJ_per_mol": 564, "log10_of_the_prefactor_of_exp(−ΔH/RT)_per_s": 18.3}}, "400 °C": {"log10_of_the_rate_per_s": {"ωB97M-V": -25.3, "PBE0-D3(BJ)": -23.7, "r²SCAN-D4": -23.4, "ωB97M(2)": -25.6, "CCSD(T)": -25.7}, "spread_across_methods_in_powers_of_ten": 2.3, "in_ωB97M-V": {"set_by": "the products' parting", "ΔH_kJ_per_mol": 563, "log10_of_the_prefactor_of_exp(−ΔH/RT)_per_s": 18.3}}}, "species": [{"species": "Zr(NMe2)3(OSiH3)", "name": "tris(dimethylamido)(siloxo)zirconium", "formula": "C6H21N3OSiZr", "spin": "singlet", "starts_relaxed": {"by the learned potential": 32, "by DFT, until clearly higher": 2}, "in_PBE0-D3(BJ)": {"bonds_to_the_centre": [{"ligand": "NMe2", "count": 3, "distances_Å": {"Zr–N": 2.035}, "bond_order": 0.98, "relaxed_force_constant_N_per_m": 291, "ligand's_intrinsic_charge_e": -0.32}, {"ligand": "OSiH3", "count": 1, "distances_Å": {"Zr–O": 1.986}, "bond_order": 0.8, "relaxed_force_constant_N_per_m": 295, "ligand's_intrinsic_charge_e": -0.5}], "angles_degrees": {"N–Zr–N": [108], "N–Zr–O": [111]}, "centre's_charge_e": {"intrinsic": 1.45, "Bader": 2.45}, "dipole_moment_D": 1.76, "highest_filled_level_eV": -6.11, "orbital_gap_eV": 5.73, "zero_point_energy_kJ_per_mol": 715.2, "entropy_at_298_K_J_per_mol_K": 617, "strongest_harmonic_infrared_bands_[cm⁻¹,km/mol]": [[970, 715], [982, 404], [1040, 411], [2188, 303], [2969, 663]], "atoms_Å": "Zr 0.000 0.000 0.000; C 2.746 1.242 1.019; N 1.725 0.231 1.055; C 1.944 -0.750 2.091; H 2.535 1.969 0.233; H 2.819 1.785 1.973; H 3.737 0.810 0.818; H 1.976 -0.295 3.091; H 1.139 -1.495 2.104; H 2.885 -1.297 1.944; C 1.351 -2.475 -1.484; N 0.231 -1.613 -1.220; C -0.970 -2.028 -1.904; H 1.605 -2.491 -2.553; H 2.231 -2.134 -0.937; H 1.147 -3.514 -1.185; H -1.280 -3.044 -1.621; H -1.809 -1.361 -1.668; H -0.845 -2.011 -2.997; C -0.147 1.812 -2.610; N -0.225 1.641 -1.184; C -0.617 2.848 -0.496; H 0.136 0.874 -3.091; H 0.600 2.569 -2.888; H -1.108 2.136 -3.036; H 0.108 3.660 -0.647; H -1.599 3.213 -0.828; H -0.688 2.679 0.586; Si -2.839 -0.410 2.185; O -1.556 -0.235 1.212; H -3.371 0.918 2.601; H -3.931 -1.149 1.493; H -2.473 -1.168 3.414"}}, {"species": "Zr(NMe2)3", "name": "tris(dimethylamido)zirconium", "formula": "C6H18N3Zr", "spin": "doublet", "⟨S²⟩_in_ωB97M-V": 0.752, "starts_relaxed": {"by the learned potential": 32, "by DFT, until clearly higher": 1}, "in_PBE0-D3(BJ)": {"bonds_to_the_centre": [{"ligand": "NMe2", "count": 3, "distances_Å": {"Zr–N": 2.038}, "bond_order": 1.01, "relaxed_force_constant_N_per_m": 280, "ligand's_intrinsic_charge_e": -0.32}], "angles_degrees": {"N–Zr–N": [120]}, "centre's_charge_e": {"intrinsic": 0.97, "Bader": 1.82}, "centre's_intrinsic_spin_population": 1.06, "dipole_moment_D": 0.15, "highest_filled_level_eV": -3.89, "orbital_gap_eV": 3.01, "zero_point_energy_kJ_per_mol": 639.4, "entropy_at_298_K_J_per_mol_K": 526, "strongest_harmonic_infrared_bands_[cm⁻¹,km/mol]": [[549, 135], [982, 383], [1288, 153], [2968, 727], [3006, 228]], "atoms_Å": "Zr 0.000 0.000 0.000; C 1.768 2.464 -0.883; N 0.737 1.900 -0.054; C 0.171 2.877 0.843; H 2.158 1.722 -1.584; H 1.389 3.305 -1.481; H 2.613 2.841 -0.289; H 0.935 3.313 1.503; H -0.584 2.424 1.495; H -0.311 3.705 0.303; C -2.217 -1.719 1.071; N -1.838 -0.353 0.808; C -2.877 0.574 1.168; H -1.401 -2.409 0.830; H -3.095 -2.025 0.484; H -2.457 -1.877 2.132; H -3.108 0.536 2.243; H -2.591 1.600 0.924; H -3.810 0.362 0.627; C 2.380 -1.300 -1.291; N 0.989 -1.499 -0.965; C 0.509 -2.780 -1.409; H 2.557 -1.315 -2.376; H 3.017 -2.074 -0.840; H 2.740 -0.338 -0.911; H -0.555 -2.899 -1.192; H 0.632 -2.901 -2.495; H 1.046 -3.610 -0.926"}}, {"species": "OSiH3", "name": "siloxyl radical", "formula": "H3OSi", "smiles": "[O][SiH3]", "spin": "doublet", "⟨S²⟩_in_ωB97M-V": 0.754}], "run_times": ["search over shapes, conformers and spins, with the learned potential OrbMol-v2, 3 runs (5 to 33 atoms): 13 to 295 s each on 4 vCPUs (AMD EPYC).", "PBE0-D3(BJ) relaxations and vibrations, in the DFT code, 2 runs (28 to 33 atoms): 262 to 680 s each on 16 vCPUs (AMD EPYC).", "single points in four functionals, with PBE0's charges and bond orders, in the DFT code, 2 runs (28 to 33 atoms): 202 to 272 s each on 16 vCPUs (AMD EPYC, Intel Xeon).", "PBE0-D3(BJ) relaxations and vibrations, in the DFT code (5 atoms): 57 s on 4 vCPUs (AMD EPYC).", "single points in four functionals, with PBE0's charges and bond orders, in the DFT code (5 atoms): 24 s on 4 vCPUs (AMD EPYC).", "PBE0 single points without and with spin–orbit coupling, in the DFT code (33 atoms): 37 s on 16 vCPUs (AMD EPYC).", "CCSD(T) in a triple-zeta basis, and MP2 in a quadruple-zeta one, in the DFT code, 2 runs (28 to 33 atoms): 55 to 113 s each on one H200.", "PBE0 single points without and with spin–orbit coupling, in the DFT code (28 atoms): 133 s on 8 vCPUs (AMD EPYC).", "PBE0 single points without and with spin–orbit coupling, in the DFT code (5 atoms): 15 s on 4 vCPUs (AMD EPYC).", "CCSD(T) in a triple-zeta basis, and MP2 in a quadruple-zeta one, in the DFT code (5 atoms): 19 s on 4 vCPUs (AMD EPYC).", "PBE0-D3(BJ) single points of the two unrelaxed fragments, in the DFT code (28 atoms): 53 s on 8 vCPUs (AMD EPYC)."]}